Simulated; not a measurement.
{"formula": "KNiPO4", "space_group": "Pna2_1", "property": "piezoelectric response", "method": {"name": "r²SCAN+U (U = 2.4 eV on Ni), from the Berry phases and stresses of strained cells, the Born charges and the vibrations at Γ, at 0 K, with those charges from Berry phases, and with the electronic permittivity in HSE06, in its magnetic order", "program": "dft", "known_error": "In our tests of r²SCAN on three crystals like wurtzite, d₃₃ was 2 to 20% from the measured one, and a soft crystal's coefficients, or those whose electrons' and atoms' parts largely cancel, can be much further off; none of those tests was on a magnet."}, "notes": ["Perturbation theory here doesn't take r²SCAN with spin, so the electronic permittivity, on which k² and g rest in part, is HSE06's. In our tests HSE06's electronic permittivity was 5% below the measured one in MnO, and 7 to 25% below PBEsol+U's in four oxides.", "The coefficients are the independent ones of one domain, in Voigt's notation, with x along a and y in the plane of a and b. e is for a held strain, and d for a free crystal. Both change sign in the inverted crystal.", "The remaining notes are on the crystal's structure and ground state.", "A real form can lie above another if it is made at high pressure or temperature. DFT can also misrank two forms, as r²SCAN puts rutile above anatase, and hcp Co above bcc.", "In our tests on oxides of divalent Mn or Ni, the gap in r²SCAN with a U was mostly too narrow, by up to 1.8 eV.", "r²SCAN+U can choose the wrong magnetic order, or give one to a crystal that really has none."], "values": {"largest_longitudinal_e_C_per_m2": 0.33, "largest_longitudinal_d_pC_per_N": 5.5, "largest_shear_d_pC_per_N": 7.4, "size_of_hydrostatic_d_pC_per_N": 0.6, "largest_longitudinal_g_mV_m_per_N": 89.6, "largest_thickness_coupling_k2_percent": 1.8, "largest_shear_thickness_coupling_k2_percent": 2.5, "largest_clamped_film_e31f_C_per_m2": 0.29, "largest_harvesting_figure_GPa": 1.4, "e_C_per_m2": {"e15": -0.05, "e24": -0.03, "e31": -0.06, "e32": -0.14, "e33": 0.33}, "d_pC_per_N": {"d15": -2.1, "d24": -0.7, "d31": -0.8, "d32": -4.0, "d33": 5.5}, "elastic_constants_GPa": {"C11": 90.5, "C12": 45.1, "C13": 35.3, "C22": 87.4, "C23": 46.1, "C33": 99.3, "C44": 41.8, "C55": 25.2, "C66": 31.9}}, "structure": {"cell": {"a": 8.653, "b": 9.251, "c": 4.906}, "sites": [["K", "4a", -0.0006, 0.1849, 0], ["Ni", "4a", 0.154, 0.5427, 0.023], ["P", "4a", 0.2095, 0.374, 0.4569], ["O", "4a", 0.0478, 0.4161, 0.3342], ["O", "4a", 0.1827, 0.9826, 0.8121], ["O", "4a", 0.2121, 0.3858, 0.7679], ["O", "4a", 0.2459, 0.2181, 0.3731]], "relaxed_in": "r²SCAN+U (U = 2.4 eV on Ni)", "starting_structure": "a measured one from the Crystallography Open Database"}, "ground_state": {"method": "r²SCAN+U", "program": "dft", "energy_above_hull_meV_per_atom": 28, "magnetic_order": "antiferromagnetic"}, "notes_on_the_results": {"notes": ["The longitudinal e is largest in size along c, at +0.33 C/m². Of that, −0.27 comes from the electrons with the atoms held, and +0.60 from the atoms' shifts, to which the vibration at 1061 cm⁻¹ (59% O and 41% P, by kinetic energy) gives +0.48.", "A plate's most nearly longitudinal thickness vibration has a coupling k² of up to 1.8%, with the plate's normal along c. Along it, the static permittivity with the cell held is 6.6, and the stiffness against stretching is 99 GPa. A shear thickness vibration's k² is up to 2.5%, with the normal along (x, y, z) = (0.00, 0.59, 0.81). Its motion is along (x, y, z) = (0.00, 0.79, −0.61), with an e of 0.19 C/m² in size and a stiffness at zero field of 25.3 GPa. The static permittivity along that normal is 6.1.", "In a film that its substrate holds in the plane, the transverse coefficient e₃₁,f, which is the charge on its faces for a stretch in the plane, is up to 0.29 C/m² in size, with the film's normal along c. With that normal, e₃₁,f is −0.29 C/m² for a stretch along (x, y, z) = (0.00, 1.00, 0.00), against −0.18 for one across that. Of the −0.29, +0.27 comes from the electrons with the atoms held, and −0.56 from the atoms' shifts, to which the vibration at 1061 cm⁻¹ (59% O and 41% P, by kinetic energy) gives −0.52. The harvesting figure e₃₁,f²/ε is up to 1.4 GPa, with the normal along c, where the film's relative permittivity is 6.7.", "In size, the largest longitudinal d is 5.5 pC/N, along c. The largest voltage coefficient g of a plate with electrodes on its faces, which is d over the free crystal's permittivity, both along its normal, is 89.6 mV m/N, along c. The largest shear coefficient of any cut is 7.4 pC/N in size, with the field along (x, y, z) = (0.00, 0.57, 0.82), and the shear in a plane that contains the field. The hydrostatic coefficient, which is the polarisation that an equal pressure on all sides gives, is 0.6 pC/N in size. For a field along the polar axis, in whichever sense gives the larger result, the least of the three principal strain coefficients is −4.0 pC/N.", "For comparison, the crystal was relaxed again and calculated wholly in PBEsol, with a U of 6.2 eV on Ni. Its volume there is the same. Its gap on the k-mesh is then 3.48 eV. That gives a largest longitudinal e of 0.33 C/m² and d of 5.3 pC/N. That relaxation, and any run in PBEsol with phonons or Berry phases, count in this record's times, but not in its values.", "The remaining notes are on the crystal's structure and ground state.", "The crystal lies 28 meV per atom above another structure of this formula, one from OQMD in space group R-3."]}, "run_times": {"this_property": ["r²SCAN+U finite-difference Γ-point phonons with their ground state (28 atoms, 24 k-points, spin-polarised): 29 min on 16 vCPUs (Intel Xeon).", "r²SCAN+U single point with Berry-phase polarisation, 50 runs (28 atoms, 45 k-points, spin-polarised): 14 to 52 s each on 16 vCPUs, summing to 24 min.", "HSE06 single point (28 atoms, 12 k-points, spin-polarised): 2.2 min on 16 vCPUs (Intel Xeon).", "HSE06 DFPT permittivity and Born charges with their ground state (28 atoms, 12 k-points, further k-points of its own for the field's response, spin-polarised): 6.3 min on 32 vCPUs (Intel Xeon).", "PBEsol+U single point (28 atoms, 24 k-points, spin-polarised): 29 s on 4 vCPUs (Intel Xeon).", "PBEsol+U single point (28 atoms, 108 k-points, spin-polarised): 22 s on 16 vCPUs (AMD EPYC).", "PBEsol+U relaxation (28 atoms, 24 k-points, spin-polarised, 5 steps): 11 s on 16 vCPUs (AMD EPYC).", "PBEsol+U single point with band energies, 3 runs (28 atoms, 108 k-points, spin-polarised): from 33 s (bands at 71 k-points) to 87 s (bands at 21 k-points) on 16 vCPUs, summing to 2.7 min.", "PBEsol+U DFPT Γ-point phonons, permittivity and Born charges with their ground state (28 atoms, 24 k-points, further k-points of its own for the field's response, spin-polarised): 2.6 min on 16 vCPUs (Intel Xeon).", "PBEsol+U single point with Berry-phase polarisation, 7 runs (28 atoms, 45 k-points, spin-polarised): 12 to 82 s each on 16 vCPUs, summing to 3.6 min.", "Together these used 21 vCPU-hours."]}}